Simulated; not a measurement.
{"formula": "Ba3Nb6Si4O26", "space_group": "P-62m", "property": "dielectric response", "method": {"name": "r²SCAN perturbation theory, at 0 K", "program": "dft"}, "notes": ["The indices and the reflectance, at normal incidence, hold well below the gap and above the vibrations, and the polarisability is by Clausius and Mossotti's relation. A single permittivity is a mean over directions, and the single index and the reflectance follow from the mean electronic permittivity. The principal indices are listed lowest first, and the birefringence is their spread.", "Tensors have x along a and y in the plane of a and b, and a Born tensor is that of the atom at its site's listed position, with a row for each direction of the field. An element's sites are numbered in the structure's order.", "The listed frequencies are harmonic, at Γ and transverse, with each degenerate set given once, and a negative one is imaginary. Stability away from Γ wasn't calculated.", "The remaining notes are on the crystal's structure and ground state.", "The gap in r²SCAN is typically 20 to 30% too narrow, by our tests."], "structure": {"cell": {"a": 9.05, "c": 7.713}, "sites": [["Ba", "3f", 0.3978, 0, 0], ["Nb", "6i", 0.7619, 0, 0.2565], ["Si", "4h", "1/3", "2/3", 0.2924], ["O", "2d", "1/3", "2/3", 0.5], ["O", "3f", 0.7746, 0, 0], ["O", "3g", 0.7156, 0, 0.5], ["O", "6i", 0.1772, 0, 0.2703], ["O", "12l", 0.1837, 0.696, 0.2138]], "relaxed_in": "r²SCAN", "starting_structure": "a measured one from the Crystallography Open Database"}, "values": {"static_permittivity": null, "electronic_permittivity": 4.23, "ionic_permittivity": null, "refractive_index": 2.06, "principal_refractive_indices": [1.987, 1.987, 2.186], "birefringence": 0.199, "reflectance_below_the_gap": 0.119, "electronic_polarisability_Å3_per_formula_unit": 67.7, "static_permittivity_tensor": null, "electronic_permittivity_tensor": [[3.95, 0, 0], [0, 3.95, 0], [0, 0, 4.78]], "born_charges_e": [{"site": "Ba", "mean": 2.73, "tensor": [[3.45, 0, 0], [0, 2.29, 0], [0, 0, 2.44]]}, {"site": "Nb", "mean": 7.74, "tensor": [[7.34, 0, 0.76], [0, 6.08, 0], [-1.05, 0, 9.81]]}, {"site": "Si", "mean": 4.09, "tensor": [[4.39, 0.53, 0], [-0.53, 4.39, 0], [0, 0, 3.49]]}, {"site": "O1", "mean": -2.09, "tensor": [[-1.38, -0.16, 0], [0.16, -1.38, 0], [0, 0, -3.51]]}, {"site": "O2", "mean": -3.28, "tensor": [[-1.29, 0, 0], [0, -1.4, 0], [0, 0, -7.16]]}, {"site": "O3", "mean": -3.34, "tensor": [[-1.17, 0, 0], [0, -0.89, 0], [0, 0, -7.95]]}, {"site": "O4", "mean": -2.66, "tensor": [[-1.46, 0, 0.22], [0, -5.09, 0], [0.12, 0, -1.43]]}, {"site": "O5", "mean": -2.58, "tensor": [[-4.18, 0.56, -0.06], [1.09, -1.97, -0.09], [-0.2, 0.02, -1.6]]}], "infrared_active_frequencies_cm-1": [-160, 75, 95, 101, 126, 138, 164, 190, 215, 229, 234, 244, 272, 308, 311, 312, 332, 365, 401, 407, 415, 447, 455, 508, 516, 559, 722, 826, 906, 970, 1014, 1188], "permittivity_that_each_adds": null, "other_optical_frequencies_cm-1": [-123, 78, 82, 86, 98, 141, 142, 154, 163, 164, 175, 184, 202, 214, 231, 234, 245, 279, 284, 300, 311, 313, 373, 388, 393, 415, 425, 444, 464, 493, 501, 520, 538, 544, 563, 720, 736, 807, 898, 920, 993, 1002, 1012, 1181], "highest_polar_longitudinal_frequency_cm-1": 1223}, "ground_state": {"method": "r²SCAN", "program": "dft", "energy_above_hull_meV_per_atom": 0, "magnetic_order": "none"}, "notes_on_the_results": {"notes": ["The static permittivity is too unsure to count as a result. A vibration at Γ is imaginary, at 160i cm⁻¹, so in r²SCAN the crystal would distort, unless zero-point motion or heat holds it. The ions' response holds only at a minimum. Moving the atoms along the vibration at 160i cm⁻¹ would lower the space group to P31m. From the electrons and the real vibrations alone, the static permittivity would be 28.0 in the plane of a and b and 19.1 along c, with a mean of 25.1. That leaves out a polar vibration that came out imaginary or at zero, so a real crystal's value may be far higher for a field along that vibration's dipole.", "The lowest optical vibration's kinetic energy is 54% Nb and 40% O, and the highest one's 82% O and 18% Si.", "By site, the lowest vibration's kinetic energy is 54% Nb, 12% O4 and 11% O5."], "on_the_method": {"known_error": "In our tests against measurements, in r²SCAN, electronic permittivities under 5, in transition metals' compounds, were typically 10% off (4 crystals)."}}, "run_times": {"this_property": ["r²SCAN DFPT Γ-point phonons, permittivity and Born charges with their ground state (39 atoms, 36 k-points, further k-points of its own for the field's response): 2.6 min on 16 vCPUs (AMD EPYC)."]}}